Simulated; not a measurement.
{"formula": "SrGa2S4", "space_group": "Fddd", "property": "relaxed structure and ground state", "method": {"name": "PBEsol", "program": "dft", "in_general": "The crystal is relaxed with density functional theory in a plane-wave PAW code, using PBEsol, a GGA functional, with spin. DFT starts from a learned potential's guess (PET-MAD or PET-OMat) where that lies near the starting structure, and from the starting structure too where the guess goes far. A few collinear magnetic orders are tried wherever a moment survives, and the relaxation keeps the starting symmetry unless such an order lowers it. All this is at 0 K, for perfectly ordered crystals, without zero-point energy, spin–orbit coupling, a Hubbard U or long-range dispersion forces."}, "values": {"volume_Å3_per_atom": 22.92, "density_g_per_cm3": 3.68, "formation_energy_eV_per_atom": -1.206, "band_gap_eV": 2.78, "least_direct_gap_eV": 2.79, "magnetic_order": "none"}, "structure": {"origin_choice": 2, "cell": {"a": 12.143, "b": 20.375, "c": 20.751}, "sites": [["Sr", "8a", 0.125, 0.125, 0.125], ["Sr", "8b", 0.125, 0.125, 0.625], ["Sr", "16g", 0.125, 0.125, 0.3732], ["Ga", "32h", 0.0855, 0.3041, 0.2498], ["Ga", "32h", 0.1239, 0.2622, 0.7506], ["S", "32h", 0.0012, 0, 0.9166], ["S", "32h", 0.0013, 0.2503, 0.6669], ["S", "32h", 0.0025, 0.3442, 0.4989], ["S", "32h", 0.0156, 0.0798, 0.7511]], "relaxed_in": "PBEsol", "starting_structure": "a calculated one from the Materials Project", "before_relaxation": {"space_group": "Fddd", "origin_choice": 2, "cell": {"a": 12.242, "b": 20.575, "c": 20.993}, "sites": [["Sr", "8a", 0.125, 0.125, 0.125], ["Sr", "8b", 0.125, 0.125, 0.625], ["Sr", "16g", 0.125, 0.125, 0.3733], ["Ga", "32h", 0.0857, 0.3034, 0.2499], ["Ga", "32h", 0.1235, 0.2628, 0.7504], ["S", "32h", 0.001, 0, 0.9179], ["S", "32h", 0.0011, 0.2503, 0.6683], ["S", "32h", 0.0061, 0.3452, 0.499], ["S", "32h", 0.0149, 0.0772, 0.751]]}}, "notes_on_the_results": {"notes": ["Relaxed SrGa₂S₄: space group Fddd, 56 atoms in the primitive cell, 22.92 Å³ per atom, 3.68 g/cm³", "Neighbours: Sr1, Sr2 and Sr3 have 8 S at 3.07 to 3.10 Å. Ga1 and Ga2 have 4 S at 2.25 to 2.30 Å [GaS₄, with angles of 97 to 123°]. S1 and S2 have 2 Ga at 2.30 Å (82 to 83° apart) and 2 Sr at 3.07 to 3.10 Å. S3 and S4 have 2 Ga at 2.25 to 2.30 Å (112° apart) and 2 Sr at 3.07 to 3.08 Å. The shortest Ga–Ga distance is 3.03 Å and Sr–Ga 3.82 Å.", "Formation energy: −1.206 eV per atom, from fcc Sr (space group Fm-3m), α-Ga (space group Cmce) and orthorhombic S₈ (space group Fddd).", "Magnetism: no moments survive from a start with parallel spins.", "Band gap (PBEsol): 2.78 eV, indirect, from a point near k = (0, 0.78, 0) to a point near k = (0, 0.37, 0). At their nearest, the two edges' k-points lie 0.13 Å⁻¹ apart. The least direct gap is 2.79 eV, at a point near k = (0, 0.44, 0). Here k is in the reciprocal axes of the conventional cell."]}, "run_times": {"this_calculation": ["The learned potential PET-MAD, first guess at the structure, which DFT may not use (56 atoms): 9 s on 4 vCPUs (AMD EPYC).", "PBEsol single point, 2 runs (56 atoms): 16 s (32 k-points) and 22 s (2×2×2 k-mesh, spin-polarised) on 16 vCPUs (AMD EPYC).", "PBEsol relaxation (56 atoms, 2×2×2 k-mesh, 6 steps): 15 s on 16 vCPUs (AMD EPYC).", "PBEsol single point with band energies, 3 runs (56 atoms, 2×2×2 k-mesh): from 22 s (bands at 21 k-points) to 34 s (bands at 35 k-points) on 16 vCPUs (AMD EPYC), summing to 78 s.", "Together these used 36 vCPU-minutes."]}}